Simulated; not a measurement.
{"formula": "Ba2AlRuO6", "space_group": "R-3m", "property": "lattice thermal conductivity", "of": {"temperature_K": 300}, "method": {"name": "the phonons' Boltzmann equation with three-phonon, four-phonon and isotope scattering but none by spins, and wave-like tunnelling between branches, on forces from r²SCAN", "program": "The DFT code, phono3py 4.13 and FourPhonon 1.3, with our own scripts for the force constants", "known_error": "In our test of r²SCAN near 300 K on 44 crystals that are bonded in three dimensions, it lay typically 13% above single crystals' measured values and 50% above polycrystals', and one in ten was off by a factor of 2. None of those was a metal or a magnet, or held hydrogen."}, "notes": ["The crystal is taken as perfectly ordered, and any mixing of its elements on one kind of site, as in a solid solution, would usually lower the conductivity, and greatly if their masses differ widely.", "The conductivity is a mean over directions, for the perfect lattice as it is at 0 K, whether or not that survives to this temperature.", "The force constants were fitted to the forces in 70 randomly displaced supercells, with Born charges found by perturbation theory with PBEsol+U, on the crystal as relaxed in that, with a U of 3.5 eV on Ru.", "The forces are those of the antiferromagnetic state that was calculated, at 0 K. Heat that the spins carry is left out, and so is their scattering of phonons. That scattering would lower the lattice's part, above all where the spins are disordered. In our test at 300 K, MnF₂, MnO and MnTe, and NiO and Fe₂O₃ with a U, came out at 0.7 to 1.4 times their measured conductivities, but Cr₂O₃ at 3.4 times.", "The strongest bonds set the cubic forces' share, which says little of a loosely held atom.", "The carriers' medians are weighted by the heat that each mode carries, and that of the free path needn't be the product of the other two. These medians follow whichever modes still carry the heat, so more scattering can raise them.", "Branches are counted from the lowest at each wavevector.", "The phonons' mesh has 441 wavevectors, and a listed mode's share of the heat is that of all its equivalent wavevectors together. The modes nearest Γ also stand for the longer waves that the mesh misses, so their shares, and those of the lowest frequencies, depend on the mesh.", "Tunnelling between branches is in the conductivity, and is left out of the shares of the heat and of the medians.", "An element's sites are numbered in the order in which the structure lists them.", "The heat capacity and the diffusivity too are the vibrations' alone.", "Wavevectors q are in the reciprocal axes of the conventional cell.", "The remaining notes are on the crystal's structure and ground state.", "r²SCAN can choose the wrong magnetic order, or give one to a crystal that really has none."], "caution": "The crystal's structure or ground state is in some doubt; see the notes after the results.", "values": {"conductivity_W_per_m_K": 5.1, "conductivity_by_axis_W_per_m_K": {"a": 4.7, "b": 4.7, "c": 5.9}, "isotopically_pure_conductivity_W_per_m_K": 5.1, "conductivity_in_100_nm_grains_W_per_m_K": 3.7, "conductivity_by_axis_within_one_100_nm_grain_W_per_m_K": {"a": 3.4, "b": 3.4, "c": 4.3}, "frequency_below_which_heat_is_carried_in_100_nm_grains_cm-1": {"50%": 77, "90%": 301}, "percent_of_heat_by_the_lowest_three_branches_in_100_nm_grains": 51, "lattice_thermal_diffusivity_mm2_per_s": 2.0, "isochoric_heat_capacity_MJ_per_m3_K": 2.5, "heat_carriers": {"median_free_path_nm": 32, "median_speed_km_per_s": 2.9, "median_lifetime_ps": 11, "percent_of_heat_capacity_that_carries_half_the_heat": 0.8}, "frequency_below_which_heat_is_carried_cm-1": {"50%": 61, "90%": 246}, "percent_of_heat_by_frequency_cm-1": {"0 to 50": 30, "50 to 100": 42, "100 to 150": 7, "150 to 200": 5, "200 to 250": 6, "250 to 300": 2, "300 to 350": 2, "350 to 400": 1, "over 400": 4}, "percent_of_heat_by_branch": {"1": 20, "2": 21, "3": 22, "4": 3, "5": 3, "6": 2, "7 to 60": 28}, "modes_that_carry_the_most_heat": [{"branch": 3, "at": "q = (1/7, 0, 0)", "equivalent_wavevectors": 6, "frequency_cm-1": 58, "speed_km_per_s": 5.6, "lifetime_ps": 16, "percent_of_heat": 5.0}, {"branch": 3, "at": "q = (1/7, 0, 1/3)", "equivalent_wavevectors": 6, "frequency_cm-1": 61, "speed_km_per_s": 5.5, "lifetime_ps": 18, "percent_of_heat": 4.6}, {"branch": 3, "at": "q = (0, 0, 1/3)", "equivalent_wavevectors": 2, "frequency_cm-1": 27, "speed_km_per_s": 6.6, "lifetime_ps": 76, "percent_of_heat": 3.7}, {"branch": 1, "at": "q = (0, 1/7, 1/3)", "equivalent_wavevectors": 6, "frequency_cm-1": 35, "speed_km_per_s": 3.7, "lifetime_ps": 27, "percent_of_heat": 3.2}, {"branch": 2, "at": "q = (1/7, 0, 0)", "equivalent_wavevectors": 6, "frequency_cm-1": 33, "speed_km_per_s": 3.3, "lifetime_ps": 27, "percent_of_heat": 2.9}, {"branch": 2, "at": "q = (0, 1/7, 1/3)", "equivalent_wavevectors": 6, "frequency_cm-1": 36, "speed_km_per_s": 3.3, "lifetime_ps": 28, "percent_of_heat": 2.6}, {"branch": 1, "at": "q = (1/7, 0, 1/3)", "equivalent_wavevectors": 6, "frequency_cm-1": 34, "speed_km_per_s": 3.6, "lifetime_ps": 23, "percent_of_heat": 2.6}, {"branch": 3, "at": "q = (0, 1/7, 1/3)", "equivalent_wavevectors": 6, "frequency_cm-1": 59, "speed_km_per_s": 5.3, "lifetime_ps": 9.7, "percent_of_heat": 2.4}], "heat_capacity_weighted_anharmonic_linewidth_percent_of_frequency": 1.7, "cubic_forces_at_classical_thermal_displacements_percent_of_harmonic": 15, "four_phonon_percent_of_heat_carrying_phonons_scattering": 8, "tunnelling_percent_of_conductivity": 9}, "structure": {"cell": {"a": 5.692, "c": 27.899}, "sites": [["Ba", "6c", 0, 0, 0.1286], ["Ba", "6c", 0, 0, 0.2857], ["Al", "3a", 0, 0, 0], ["Al", "3b", 0, 0, 0.5], ["Ru", "6c", 0, 0, 0.4084], ["O", "18h", 0.1487, 0.8513, 0.4563], ["O", "18h", 0.1635, 0.8365, 0.039]], "relaxed_in": "r²SCAN", "starting_structure": "a calculated one from the Alexandria database"}, "ground_state": {"method": "r²SCAN", "program": "dft", "energy_above_hull_meV_per_atom": 0, "magnetic_order": "antiferromagnetic"}, "notes_on_the_results": {"notes": ["The conductivity would be 8% higher without four-phonon scattering, and unchanged in the relaxation-time approximation.", "Our own correction for the longest sound waves, which phono3py's mesh samples poorly, gives 11% of the conductivity.", "The grains' walls are taken to scatter every phonon. The conductivity in grains includes 0.44 W/(m K) of tunnelling, which was calculated again with the walls' scattering added to the modes' widths. The values by axis within one grain include tunnelling.", "Tunnelling isn't calculated again for the mean values without four-phonon scattering and with one isotope of each element, but is held at 0.44 W/(m K).", "By the fitted force constants, the lowest optical mode at Γ is 86 cm⁻¹, moving the atoms mostly perpendicular to c, with 64% of its kinetic energy on Ba (43% on Ba2 and 21% on Ba1), 19% on Ru and 17% on O (14% on O2); and the lowest mode of the waves that double the cell, at q = (0, 0, 3/2), is 47 cm⁻¹, moving the atoms mostly perpendicular to c, with 51% of its kinetic energy on Ba (43% on Ba2), 24% on Ru and 21% on O (16% on O2). A mode can be low because its atoms are heavy, so these shares needn't show which atom is held most loosely.", "A separate calculation of its harmonic spectrum, by frozen waves, found no imaginary mode at its own wavevectors.", "The remaining notes are on the crystal's structure and ground state.", "Without a U, the gap in r²SCAN of a compound with moments on an open d shell can be several times too narrow.", "The ground state leaves out spin–orbit coupling, which is strong on Ru, and can change or remove the moments, and with them the order and any gap."]}, "run_times": {"this_property": ["Drawing of randomly displaced supercells: 2 s on 4 vCPUs (Intel Xeon).", "r²SCAN single point, 74 runs (spin-polarised): from 9 s (60 atoms, 2×2×2 k-mesh) to 88 s (100 atoms, 2×2×2 k-mesh) on 16 vCPUs, summing to 49 min.", "PBEsol+U single point, 2 runs (20 atoms, spin-polarised): 30 s (32 k-points) and 55 s (196 k-points) on 4 vCPUs (Intel Xeon).", "PBEsol+U relaxation (20 atoms, 32 k-points, spin-polarised, 6 steps): 55 s on 4 vCPUs (Intel Xeon).", "PBEsol+U single point with band energies, 3 runs (20 atoms, 196 k-points, spin-polarised): from 11 s (bands at 27 k-points) to 34 s (bands at 47 k-points) on 16 vCPUs, summing to 65 s.", "PBEsol+U DFPT permittivity and Born charges with their ground state (20 atoms, 108 k-points, further k-points of its own for the field's response, spin-polarised): 98 s on 16 vCPUs (Intel Xeon).", "phono3py and FourPhonon, phonon Boltzmann transport with three-phonon scattering and randomly sampled four-phonon processes, after a fit of force constants to given forces (20 atoms, 441 three-phonon q-points): 7.9 min on 16 vCPUs (AMD EPYC).", "Together these used 16 vCPU-hours."]}}